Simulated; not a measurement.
{"formula": "SrCuW2O8", "space_group": "P-1", "property": "magnetic ground state among collinear orders", "method": {"name": "r²SCAN", "program": "dft", "known_error": "On insulators without a U in our tests, it told rightly whether a magnet has a net moment or is an antiferromagnet in 124 of 135, missed measured ordered moments by 0.4 μB on average, and gave an order to 9 of 22 that really have none. Its competing phases and elements may have used any of our builds. Put on one zero, their energies agreed within 0.13 meV per atom in nine of ten, but about one magnetic run in fifty ended in another state."}, "notes": ["The moments are spins alone, and a site's is that within a sphere whose radius is about 0.4 of its atom's shortest bond.", "A label such as O1 counts that element's sites, in the structure's order.", "The values with spin–orbit coupling rest on a further run, with no atom moved and the spins started along c. All the others leave it out."], "caution": "Some of these results are doubtful; see the notes after them.", "structure": {"cell": {"a": 4.85, "b": 5.907, "c": 6.54, "alpha": 71.22, "beta": 90.33, "gamma": 68.26}, "sites": [["Sr", "1a", 0, 0, 0], ["Cu", "1f", 0.5, 0, 0.5], ["W", "2i", 0.2492, 0.5256, 0.659], ["O", "2i", 0.1608, 0.2993, 0.4858], ["O", "2i", 0.2098, 0.3328, 0.9143], ["O", "2i", 0.2953, 0.7922, 0.7129], ["O", "2i", 0.3565, 0.6963, 0.3363]], "relaxed_in": "r²SCAN", "starting_structure": "a calculated one from the Alexandria database"}, "values": {"magnetic_order": "antiferromagnetic", "kind_of_order_is_decided_in_this_method": true, "net_moment_μB_per_formula_unit": 0.0, "site_moments_μB": {"Cu": [0.66, -0.66], "O1": [0.05, -0.05], "O3": [0.05, -0.05]}, "with_spin_orbit": {"sizes_of_spin_moments_μB": {"Cu": 0.66}}, "without_it_on_the_same_k_points": {"sizes_of_spin_moments_μB": {"Cu": 0.66}}, "list_of_orders": [{"order": "the ground state's order (spins opposed in all of the Cu–Cu pairs at 4.85 Å, none at 5.91 Å and none at 6.54 Å)", "energy_meV_per_magnetic_atom": -15.3}, {"order": "spins opposed in all of the Cu–Cu pairs at 4.85 Å, none at 5.91 Å and all at 6.54 Å", "energy_meV_per_magnetic_atom": -15.3}, {"order": "spins opposed in none of the Cu–Cu pairs at 4.85 Å, all at 5.91 Å and all at 6.54 Å", "energy_meV_per_magnetic_atom": -14.2}, {"order": "spins opposed in none of the Cu–Cu pairs at 4.85 Å, all at 5.91 Å and none at 6.54 Å", "energy_meV_per_magnetic_atom": -14.2}, {"order": "parallel spins", "energy_meV_per_magnetic_atom": 0}]}, "ground_state": {"method": "r²SCAN", "program": "dft", "energy_above_hull_meV_per_atom": 49}, "notes_on_the_results": {"notes": ["By their coarse meshes of k-points, the list's energies can be several meV off.", "Spins are opposed in all of the Cu–Cu pairs at 4.85 Å and in none at 5.91 Å. The spins form alternating (100) layers, 4.5 Å apart.", "This is the lowest state found from nine collinear starts. The list's distances and energies, per Cu, are from rougher runs with fewer k-points, on the structure relaxed from parallel spins. With the full k-points, and relaxed only where that promised a gain, this state lies 15.4 meV per Cu below parallel spins. Relaxing this order promised next to no gain, so its structure is the one to which the parallel start relaxed. The list leaves out further states, from −4.7 up.", "Without a U, the gap in r²SCAN of a compound with moments on an open d shell can be several times too narrow."]}}